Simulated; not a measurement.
{"formula": "Ta2VO6", "space_group": "P-31m", "property": "altermagnetism and spin splitting", "method": {"name": "r²SCAN+U (U = 1 eV on V)", "program": "dft", "known_error": "Its classing of a given order agreed with a second analysis for all 137 antiferromagnets in our tests, so it is as sure as the calculated order and structure."}, "notes": ["In the calculated order, spins are opposed in all of the V–V pairs at 4.51 Å and in none at 5.21 Å. The real crystal's pattern can be another.", "The values leave out spin–orbit coupling.", "The remaining notes are on the crystal's structure and ground state.", "In our tests on oxides, the gap in r²SCAN with a U missed measured ones by 0.5 eV on average, and was about as often too wide as too narrow.", "r²SCAN+U can choose the wrong magnetic order, or give one to a crystal that really has none."], "caution": "The crystal's structure or ground state is in some doubt; see the notes after the results.", "values": {"is_altermagnet": false, "largest_spin_moment_within_a_sphere_μB": 2.31}, "structure": {"cell": {"a": 5.214, "c": 4.507}, "sites": [["Ta", "2c", "1/3", "2/3", 0], ["V", "1b", 0, 0, 0.5], ["O", "6k", 0.3531, 0, 0.2332]], "relaxed_in": "r²SCAN+U (U = 1 eV on V)", "starting_structure": "a calculated one from the Alexandria database"}, "ground_state": {"method": "r²SCAN+U", "program": "dft", "energy_above_hull_meV_per_atom": 88, "magnetic_order": "antiferromagnetic"}, "notes_on_the_results": {"notes": ["It isn't an altermagnet, since a translation takes one spin's atoms to the other's, which makes the two spins' bands the same at every k-point. None of the orders that were searched is one.", "The remaining notes are on the crystal's structure and ground state.", "The crystal lies 88 meV per atom above another structure of this formula, a measured one (COD 1001151) in space group P4_2/mnm."]}}